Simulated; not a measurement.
{"material": "Rh₂P on SiGe(001)", "family": "metallic compounds on silicon and germanium", "design": {"semiconductor": "SiGe", "face": "(001)", "contact": "Rh2P"}, "name": "Rh₂P on SiGe(001)", "semiconductor": "SiGe", "semiconductor_face": "(001)", "contact": "Rh2P", "contact_structure": "relaxed from COD 1539071", "contact_space_group": "Fm-3m", "spin": "none, so any magnetic order is left out", "terminating_element": null, "segregated_element": null, "method": "Periodic cells of alternating semiconductor and contact, each with two interfaces and its own orientation of the contact, which takes the strain. The learned potential PET-MAD chose each cell's endings and arrangement. Our DFT code then relaxed all but the semiconductor's middle in r²SCAN (PAW, 480 eV). A barrier joins r²SCAN's Fermi level to the bulk's HSE06 band edges through the electrostatic potential in that middle, with spin–orbit coupling in the valence edge. It and the interface energy are means of the cell's two interfaces. The interface energy is against the bulk semiconductor and the strained contact, whose strain energy is the learned potential's, at the chemical potentials given, which are in the middle of any range that is left free, and against the pure element for any added atoms. That with no reservoir has each cell at the potentials that favour it least, of those that the two crystals allow. A relaxation has settled once its forces are under 0.12 eV/Å and the next step promises under 0.03 eV, or once they are under 0.35 eV/Å and two steps have gained under 0.03 eV.", "check_against_measurements": {"summary": "This method failed its comparison with measurements on such contacts. Against published barriers of 12 compound contacts on Si and Ge, half of them sputtered nitrides and most with one reading, it was 0.30 eV off (root mean square). The difference between two contacts was 0.36 eV off, which is worse than the 0.26 eV of predicting none, and had the right sign in only 7 of 18 pairs that differ by 0.2 eV or more. Three of the nitrides, including the worst miss, had an amorphous layer at the interface, which the calculation lacks, but it fails without them too. SiGe and interface energies are unchecked. So these values are this method's, and aren't known to be a real contact's.", "properties": {}}, "notes": ["with one cell, the barrier is that of the arrangement found, and another search could give a different one", "every interface is clean and at 0 K; the search lets the outer 3 to 4 Å of each crystal mix, which for a reactive metal can take up most or all of the contact, as that may be only 11 Å thick", "the search is short and can miss the lowest arrangement, and the barriers have no image lowering or band bending", "the k-mesh is shifted to leave out the zone's centre, so states at a band's very edge aren't sampled; a negative barrier means that the Fermi level lies in the band, and its size is rough", "VASP supplied the band edges' small steps from the k-mesh to the true extrema, and the spin–orbit shift", "SiGe is an ordered crystal, which stands for the alloy with equal parts"], "electron_barrier_eV": 0.59, "hole_barrier_eV": 0.44, "hse06_band_gap_eV": 1.03, "interface_energy_J_per_m2": 0.04, "interface_energy_with_no_reservoir_J_per_m2": 0.71, "values_are": "means over the cells", "cells_without_a_result": 0, "barrier_standard_error_eV": 0.14, "barrier_standard_error_is": "from the 0.14 eV by which such a contact's cells usually scatter", "chemical_potentials_against_the_elements_eV": {"Si": 0.01, "Ge": 0.01, "Rh": -0.63, "P": -1.27}, "cells": [{"contact_face": "(100)", "contact_strains_percent": [0.7, 0.7], "area_angstrom2": 61.5, "formula": "Ge32P16Rh40Si36", "electron_barrier_eV": 0.59, "hole_barrier_eV": 0.44, "interface_energy_J_per_m2": 0.04, "k_mesh": [4, 4, 1], "largest_force_eV_per_angstrom": 0.017, "relaxation_settled": true, "thickest_mixed_layer_angstrom": 0.0, "contact_atoms": 56, "contact_atoms_over_3.6_angstrom_from_the_semiconductors": 40, "structure_from_the_learned_potential": {"lattice_angstrom": [[7.841, 0.0, 0.0], [0.0, 7.841, 0.0], [-1.957, 1.95, 35.827]], "species": ["Rh", "Rh", "Rh", "Rh", "Rh", "Rh", "Rh", "Rh", "P", "P", "P", "P", "Rh", "Rh", "Rh", "Rh", "Rh", "Rh", "Rh", "Rh", "Si", "Si", "Si", "Si", "Ge", "Ge", "Ge", "Ge", "Si", "Si", "Si", "Si", "Ge", "Ge", "Ge", "Ge", "Si", "Si", "Si", "Si", "Ge", "Ge", "Ge", "Ge", "Si", "Si", "Si", "Si", "Ge", "Ge", "Ge", "Ge", "Si", "Si", "Si", "Si", "Ge", "Ge", "Ge", "Ge", "Si", "Si", "Si", "Si", "Ge", "Ge", "Ge", "Ge", "Si", "Si", "Si", "Si", "Ge", "Ge", "Ge", "Ge", "Si", "Si", "Si", "Si", "Ge", "Ge", "Ge", "Ge", "Si", "Si", "Si", "Si", "Rh", "Rh", "Rh", "Rh", "Rh", "Rh", "Rh", "Rh", "P", "P", "P", "P", "Rh", "Rh", "Rh", "Rh", "Rh", "Rh", "Rh", "Rh", "P", "P", "P", "P", "Rh", "Rh", "Rh", "Rh", "Rh", "Rh", "Rh", "Rh", "P", "P", "P", "P"], "cartesian_positions_angstrom": [[1.958, 7.843, -15.886], [1.958, 3.922, -15.886], [5.878, 7.843, -15.886], [5.878, 3.922, -15.886], [3.919, 5.882, -15.854], [3.919, 1.961, -15.854], [7.839, 1.961, -15.854], [7.839, 5.882, -15.854], [1.958, 1.964, -14.481], [5.879, 5.884, -14.481], [1.958, 5.884, -14.481], [5.879, 1.964, -14.481], [1.958, 7.844, -13.145], [5.878, 3.924, -13.145], [1.958, 3.924, -13.145], [5.878, 7.844, -13.145], [3.918, 5.885, -13.098], [3.918, 1.964, -13.098], [7.838, 5.885, -13.098], [7.838, 1.964, -13.098], [3.918, 3.925, -11.824], [3.918, 7.845, -11.824], [7.838, 3.925, -11.824], [7.838, 7.845, -11.824], [3.92, 5.886, -10.383], [3.92, 1.965, -10.383], [7.841, 5.886, -10.383], [7.841, 1.965, -10.383], [1.96, 1.966, -9.034], [1.96, 5.888, -9.034], [5.881, 5.888, -9.035], [5.881, 1.966, -9.035], [1.961, 3.925, -7.637], [5.882, 3.925, -7.638], [5.882, 7.846, -7.637], [1.961, 7.846, -7.636], [3.921, 3.922, -6.243], [3.921, 0.002, -6.243], [-0.001, 3.922, -6.243], [-0.001, 0.002, -6.243], [3.921, 5.881, -4.852], [3.921, 1.96, -4.852], [0.0, 5.881, -4.852], [0.0, 1.96, -4.852], [5.881, 1.96, -3.465], [5.881, 5.881, -3.465], [1.96, 1.96, -3.465], [1.96, 5.881, -3.465], [5.881, 3.921, -2.079], [5.881, 0.0, -2.079], [1.96, 3.921, -2.079], [1.96, 0.0, -2.079], [0.0, 0.0, -0.693], [0.0, 3.921, -0.693], [3.921, 0.0, -0.693], [3.921, 3.921, -0.693], [0.0, 1.96, 0.693], [0.0, 5.881, 0.693], [3.921, 1.96, 0.693], [3.921, 5.881, 0.693], [1.96, 5.881, 2.079], [1.96, 1.96, 2.079], [5.881, 5.881, 2.079], [5.881, 1.96, 2.079], [1.96, 0.0, 3.465], [1.96, 3.921, 3.465], [5.881, 0.0, 3.465], [5.881, 3.921, 3.465], [3.921, 3.921, 4.852], [3.921, 0.0, 4.852], [7.841, 3.921, 4.852], [7.841, 0.0, 4.852], [3.921, 5.88, 6.244], [3.921, 1.959, 6.244], [7.842, 5.88, 6.246], [7.842, 1.959, 6.246], [1.961, 5.876, 7.642], [1.961, 1.955, 7.642], [5.88, 1.955, 7.642], [5.88, 5.876, 7.642], [1.962, 7.835, 8.992], [5.883, 7.835, 8.992], [5.883, 3.914, 8.992], [1.962, 3.914, 8.992], [3.918, 3.915, 10.432], [7.839, 7.836, 10.432], [3.918, 7.836, 10.432], [7.839, 3.915, 10.432], [1.957, 7.834, 11.706], [5.878, 3.913, 11.706], [5.878, 7.834, 11.706], [1.957, 3.913, 11.706], [3.918, 1.954, 11.754], [3.918, 5.874, 11.754], [7.838, 5.874, 11.754], [7.838, 1.954, 11.754], [5.879, 1.954, 13.091], [1.959, 1.954, 13.091], [1.959, 5.874, 13.091], [5.879, 5.874, 13.091], [5.88, 3.912, 14.462], [1.959, 3.912, 14.462], [5.88, 7.833, 14.462], [1.959, 7.833, 14.462], [7.84, 1.952, 14.497], [3.919, 5.873, 14.497], [3.919, 1.952, 14.497], [7.84, 5.873, 14.497], [3.92, 3.914, 15.845], [3.92, 7.834, 15.845], [7.84, 3.914, 15.845], [7.84, 7.834, 15.845], [3.92, 5.872, 17.219], [3.92, 1.952, 17.219], [7.841, 5.872, 17.219], [7.841, 1.952, 17.219], [5.88, 3.912, 17.218], [5.88, 7.833, 17.218], [1.959, 3.912, 17.218], [1.959, 7.833, 17.218], [1.961, 1.953, 18.591], [1.961, 5.874, 18.591], [5.881, 1.953, 18.591], [5.881, 5.874, 18.591]]}, "structure_relaxed_in_r2scan": {"lattice_angstrom": [[7.841, 0.0, 0.0], [0.0, 7.841, 0.0], [-1.957, 1.95, 35.779]], "species": ["Rh", "Rh", "Rh", "Rh", "Rh", "Rh", "Rh", "Rh", "P", "P", "P", "P", "Rh", "Rh", "Rh", "Rh", "Rh", "Rh", "Rh", "Rh", "Si", "Si", "Si", "Si", "Ge", "Ge", "Ge", "Ge", "Si", "Si", "Si", "Si", "Ge", "Ge", "Ge", "Ge", "Si", "Si", "Si", "Si", "Ge", "Ge", "Ge", "Ge", "Si", "Si", "Si", "Si", "Ge", "Ge", "Ge", "Ge", "Si", "Si", "Si", "Si", "Ge", "Ge", "Ge", "Ge", "Si", "Si", "Si", "Si", "Ge", "Ge", "Ge", "Ge", "Si", "Si", "Si", "Si", "Ge", "Ge", "Ge", "Ge", "Si", "Si", "Si", "Si", "Ge", "Ge", "Ge", "Ge", "Si", "Si", "Si", "Si", "Rh", "Rh", "Rh", "Rh", "Rh", "Rh", "Rh", "Rh", "P", "P", "P", "P", "Rh", "Rh", "Rh", "Rh", "Rh", "Rh", "Rh", "Rh", "P", "P", "P", "P", "Rh", "Rh", "Rh", "Rh", "Rh", "Rh", "Rh", "Rh", "P", "P", "P", "P"], "cartesian_positions_angstrom": [[1.957, 7.844, -15.873], [1.957, 3.923, -15.873], [5.878, 7.844, -15.873], [5.878, 3.923, -15.873], [3.917, 5.884, -15.827], [3.917, 1.963, -15.827], [7.838, 1.963, -15.827], [7.838, 5.884, -15.827], [1.957, 1.963, -14.471], [5.878, 5.884, -14.471], [1.957, 5.884, -14.471], [5.878, 1.963, -14.471], [1.957, 7.845, -13.132], [5.877, 3.924, -13.132], [1.957, 3.924, -13.132], [5.877, 7.845, -13.132], [3.917, 5.884, -13.093], [3.917, 1.964, -13.093], [7.838, 5.884, -13.093], [7.838, 1.964, -13.093], [3.917, 3.924, -11.824], [3.917, 7.844, -11.824], [7.838, 3.924, -11.824], [7.838, 7.844, -11.824], [3.918, 5.884, -10.398], [3.918, 1.963, -10.398], [7.839, 5.884, -10.398], [7.839, 1.963, -10.398], [1.958, 1.962, -9.037], [1.958, 5.883, -9.037], [5.879, 5.883, -9.037], [5.879, 1.962, -9.037], [1.959, 3.922, -7.645], [5.88, 3.922, -7.645], [5.88, 7.843, -7.645], [1.959, 7.843, -7.644], [3.92, 3.921, -6.247], [3.92, 0.0, -6.246], [-0.001, 3.921, -6.246], [-0.001, 0.0, -6.246], [3.921, 5.881, -4.852], [3.921, 1.96, -4.852], [0.0, 5.881, -4.852], [0.0, 1.96, -4.852], [5.881, 1.96, -3.465], [5.881, 5.881, -3.465], [1.96, 1.96, -3.465], [1.96, 5.881, -3.465], [5.881, 3.921, -2.079], [5.881, 0.0, -2.079], [1.96, 3.921, -2.079], [1.96, 0.0, -2.079], [0.0, 0.0, -0.693], [0.0, 3.921, -0.693], [3.921, 0.0, -0.693], [3.921, 3.921, -0.693], [0.0, 1.96, 0.693], [0.0, 5.881, 0.693], [3.921, 1.96, 0.693], [3.921, 5.881, 0.693], [1.96, 5.881, 2.079], [1.96, 1.96, 2.079], [5.881, 5.881, 2.079], [5.881, 1.96, 2.079], [1.96, 0.0, 3.465], [1.96, 3.921, 3.465], [5.881, 0.0, 3.465], [5.881, 3.921, 3.465], [3.921, 3.921, 4.852], [3.921, 0.0, 4.852], [7.841, 3.921, 4.852], [7.841, 0.0, 4.852], [3.919, 5.881, 6.252], [3.919, 1.96, 6.252], [7.84, 5.881, 6.253], [7.84, 1.96, 6.253], [1.959, 5.878, 7.645], [1.959, 1.958, 7.645], [5.879, 1.958, 7.645], [5.879, 5.878, 7.645], [1.959, 7.838, 9.007], [5.88, 7.838, 9.007], [5.88, 3.918, 9.007], [1.959, 3.918, 9.007], [3.919, 3.916, 10.435], [7.839, 7.836, 10.435], [3.919, 7.836, 10.435], [7.839, 3.916, 10.435], [1.958, 7.836, 11.704], [5.879, 3.915, 11.704], [5.879, 7.836, 11.704], [1.958, 3.915, 11.704], [3.919, 1.955, 11.744], [3.919, 5.876, 11.744], [7.839, 5.876, 11.744], [7.839, 1.955, 11.744], [5.879, 1.954, 13.083], [1.958, 1.954, 13.083], [1.958, 5.875, 13.083], [5.879, 5.875, 13.083], [5.88, 3.914, 14.439], [1.959, 3.914, 14.439], [5.88, 7.834, 14.439], [1.959, 7.834, 14.439], [7.84, 1.953, 14.487], [3.919, 5.874, 14.487], [3.919, 1.953, 14.487], [7.84, 5.874, 14.487], [3.919, 3.913, 15.83], [3.919, 7.834, 15.83], [7.84, 3.913, 15.83], [7.84, 7.834, 15.83], [3.92, 5.873, 17.197], [3.92, 1.953, 17.197], [7.84, 5.873, 17.197], [7.84, 1.953, 17.197], [5.88, 3.913, 17.196], [5.88, 7.833, 17.196], [1.959, 3.913, 17.196], [1.959, 7.833, 17.196], [1.96, 1.953, 18.563], [1.96, 5.873, 18.563], [5.88, 1.953, 18.563], [5.88, 5.873, 18.563]]}}], "notes_on_the_results": {"notes": ["the search could add or remove atoms at the chemical potentials given, as if from a reservoir, and the interface energy includes what that gained; had the two crystals been their only source, with pure elements left over, the same cells would give 0.71 J/m², or less if those elements reacted in turn"]}, "run_times": ["structure search with the learned potential PET-MAD, 3 runs (124 to 157 atoms): 773 to 869 s each on 16 vCPUs (AMD EPYC).", "r²SCAN relaxation in our DFT code (124 atoms): 100 s on 16 vCPUs (AMD EPYC).", "r²SCAN single point in our DFT code (124 atoms): 784 s on 16 vCPUs (Intel Xeon)."]}